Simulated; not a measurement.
{"formula": "MgMnGa2O6", "space_group": "R3", "property": "electric field gradients and quadrupole couplings", "method": {"name": "r²SCAN+U (U = 1.7 eV on Mn)", "program": "dft", "known_error": "In our tests on 74 crystals, none a known magnet or with a U, 83 quadrupole couplings lay typically 10% from the measured ones, but small ones can be far off, and in four salts with nearly degenerate d orbitals Fe's Mössbauer splittings were mostly 1.6 to 3 times too large."}, "notes": ["The gradients are for atoms at rest. Vzz is the tensor's principal value of largest size. A coupling is the size of eQVzz/h, for the isotope's tabulated quadrupole moment Q (Stone, IAEA, INDC(NDS)-0833, 2021). A site's number counts its element's sites in the structure's order.", "The gradients are those of the magnetic state, whose order, uneven filling of the orbitals or slight distortion can give a site a gradient or an asymmetry that the structure's symmetry forbids. Where it makes a site's atoms differ, the largest is given. An NQR line leaves out the hyperfine field of that order, which would split it.", "The remaining notes are on the crystal's structure and ground state.", "In our tests on oxides, the gap in r²SCAN with a U missed measured ones by 0.5 eV on average, and was about as often too wide as too narrow.", "r²SCAN+U can choose the wrong magnetic order, or give one to a crystal that really has none."], "structure": {"cell": {"a": 4.978, "c": 13.484}, "sites": [["Mg", "3a", 0, 0, 0], ["Mn", "3a", 0, 0, 0.4882], ["Ga", "3a", 0, 0, 0.2841], ["Ga", "3a", 0, 0, 0.7919], ["O", "9b", 0.0125, 0.7137, 0.3967], ["O", "9b", 0.0241, 0.3459, 0.5581]], "relaxed_in": "r²SCAN+U (U = 1.7 eV on Mn)", "starting_structure": "a calculated one from the Alexandria database"}, "values": {"sites": {"Mg": {"Vzz_1e21_V_per_m2": 0.6, "asymmetry": 0.0, "isotope": "25Mg", "quadrupole_coupling_size_MHz": 2.9, "highest_NQR_line_MHz": 0.871}, "Mn": {"Vzz_1e21_V_per_m2": 0.2, "asymmetry": 0.13, "isotope": "55Mn", "quadrupole_coupling_size_MHz": 1.6, "highest_NQR_line_MHz": 0.478}, "Ga1": {"Vzz_1e21_V_per_m2": 2.79, "asymmetry": 0.0, "Vzz_axis": "along c", "isotope": "69Ga", "quadrupole_coupling_size_MHz": 11.5, "highest_NQR_line_MHz": 5.77}, "Ga2": {"Vzz_1e21_V_per_m2": 3.01, "asymmetry": 0.0, "Vzz_axis": "along c", "isotope": "69Ga", "quadrupole_coupling_size_MHz": 12.4, "highest_NQR_line_MHz": 6.22}, "O1": {"Vzz_1e21_V_per_m2": -6.63, "asymmetry": 0.38, "isotope": "17O", "quadrupole_coupling_size_MHz": 4.1, "highest_NQR_line_MHz": 1.2}, "O2": {"Vzz_1e21_V_per_m2": -7.06, "asymmetry": 0.73, "isotope": "17O", "quadrupole_coupling_size_MHz": 4.37, "highest_NQR_line_MHz": 1.21}}}, "ground_state": {"method": "r²SCAN+U", "program": "dft", "energy_above_hull_meV_per_atom": 26, "magnetic_order": "antiferromagnetic"}, "notes_on_the_results": {"notes": ["By Löwdin's projections, Ga1's p orbital along the axis of Vzz holds 0.44 electrons, and the two across it 0.45 each on average; Ga2's p orbital along the axis of Vzz holds 0.44 electrons, and the two across it 0.46 each on average. These counts move charge from anions to cations, so they compare only between sites with like neighbours, and to about 0.03 electron. In our tests an imbalance of under 0.2 electron followed the gradient poorly."]}, "run_times": {"this_property": ["r²SCAN+U single point with electric field gradients (20 atoms, 256 k-points, spin-polarised): 71 s on 16 vCPUs (AMD EPYC).", "r²SCAN+U single point (20 atoms, 256 k-points, spin-polarised): 90 s on 16 vCPUs (AMD EPYC).", "Together these used 43 vCPU-minutes."]}}